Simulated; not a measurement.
{"formula": "LiCaPdF6", "space_group": "P4_2nm", "property": "relaxed structure and formation energy", "method": {"name": "r²SCAN", "program": "dft", "known_error": "On oxides and halides in our tests, it missed measured formation enthalpies by 0.07 eV per atom and volumes by 1% on average. Its competing phases and elements may have used any of our builds. Put on one zero, their energies agreed within 0.13 meV per atom in nine of ten, but about one magnetic run in fifty ended in another state."}, "notes": ["A learned potential took the relaxation's first steps, and DFT finished it. No distortion of lower symmetry was looked for, except any that an order of spins or orbitals brings, so the crystal may be unstable against one.", "The hull is built from a list of measured and predicted phases of these elements, in the same method. Most of those were relaxed by a learned potential and then loosely by DFT, which in a few left the potential's cell as it was.", "In our tests the cohesive energies of 22 transition metals missed by 0.4 eV per atom on average, and a compound carries its elements' errors in proportion.", "A label such as F1 counts that element's sites, in the structure's order.", "The formation energy is relative to bcc Li, fcc Ca, fcc Pd (ferromagnetic in r²SCAN, unlike the real metal; the moments lower that metal by about 10 meV per Pd atom) and F₂ molecules.", "Our list of phases has no other structure of this formula, so none was compared.", "r²SCAN can choose the wrong magnetic order, or give one to a crystal that really has none."], "caution": "Some of these results are doubtful; see the notes after them.", "values": {"formation_energy_eV_per_atom": -2.73, "energy_above_hull_meV_per_atom": 69, "cohesive_energy_eV_per_atom": 4.18, "band_gap_eV": 0.91, "gap_is_direct": true, "least_direct_gap_eV": 0.91, "density_g_per_cm3": 3.78, "volume_Å3_per_atom": 13.05, "magnetic_order": "ferromagnetic", "kind_of_order_is_decided_in_this_method": false, "net_moment_μB_per_formula_unit": 1.0, "dimensions_of_bonding": 3, "is_polar": true, "nearest_neighbours_Å": {"Pd–F": 1.93, "Li–F": 1.99, "Ca–F": 2.18}, "neighbours": {"Li": "6 F (2 at 1.99, 2 at 2.03 and 2 at 2.30 Å) [LiF₆ octahedron, uneven bonds, angles 78 to 100°]", "Ca": "6 F (2 at 2.18, 2 at 2.25 and 2 at 2.29 Å) [CaF₆ octahedron, angles 78 to 100°]", "Pd": "6 F (2 at 1.93 and 4 at 2.09 Å) [PdF₆ octahedron, angles 73 to 101°]", "F1": "1 Li at 1.99 Å, 1 Pd at 2.09 Å and 1 Ca at 2.18 Å", "F2": "1 Li at 2.03 Å, 1 Pd at 2.09 Å and 1 Ca at 2.25 Å", "F3": "1 Pd at 1.93 Å, 1 Ca at 2.29 Å and 1 Li at 2.30 Å"}, "shortest_distances_of_other_pairs_Å": {"Li–Pd": 3.22, "Ca–Pd": 3.29, "Li–Ca": 3.47}, "lowest_mixture_of_other_formulas": [{"formula": "Li2PdF6", "space_group": "P4_2/mnm", "share_of_atoms": 0.5, "formation_energy_eV_per_atom": -2.296, "structure_is_from": "the Materials Project"}, {"formula": "CaF2", "space_group": "Fm-3m", "share_of_atoms": 0.333, "formation_energy_eV_per_atom": -4.245, "structure_is_from": "the Materials Project"}, {"formula": "PdF2", "space_group": "Pa-3", "share_of_atoms": 0.167, "formation_energy_eV_per_atom": -1.412, "structure_is_from": "the Materials Project"}], "energy_above_that_mixture_meV_per_atom": 69}, "structure": {"cell": {"a": 4.852, "c": 9.979}, "sites": [["Li", "2a", 0, 0, 0], ["Ca", "2a", 0, 0, 0.3482], ["Pd", "2a", 0, 0, 0.6777], ["F", "4c", 0.1818, 0.1818, 0.8451], ["F", "4c", 0.2061, 0.2061, 0.5235], ["F", "4c", 0.2184, 0.2184, 0.1744]], "relaxed_in": "r²SCAN", "before_relaxation": {"source": "a calculated one from the Alexandria database", "space_group": "P4_2nm", "cell": {"a": 4.931, "c": 10.142}, "sites": [["Li", "2a", 0, 0, 0], ["Ca", "2a", 0, 0, 0.3479], ["Pd", "2a", 0, 0, 0.6775], ["F", "4c", 0.1827, 0.1827, 0.8446], ["F", "4c", 0.2047, 0.2047, 0.5222], ["F", "4c", 0.2183, 0.2183, 0.1747]]}}, "notes_on_the_results": {"notes": ["The lowest orders that were compared lie within 1 meV per magnetic atom of each other, so in this method the crystal would order only below about 10 K, if at all, unless other pairs of spins couple more strongly.", "Through its 6 F, Li shares edges with 1 Ca and 1 Pd, and corners with 4 Ca and 4 Pd. Through its 6 F, Ca shares edges with 1 Li and 1 Pd, and corners with 4 Li and 4 Pd. Through its 6 F, Pd shares edges with 1 Li and 1 Ca, and corners with 4 Li and 4 Ca.", "The PdF₂ in the mixture lies 2 meV per atom below its usual form, which is in space group P4_2/mnm (COD 2310524).", "The magnetic order is undecided, since the lowest states are too close to rank with confidence.", "The band gap is direct, at A. Both edges of the gap belong to the majority spin. The valence bands are as high at M, to within 0.01 eV.", "Without a U, the gap in r²SCAN of a compound with moments on an open d shell can be several times too narrow."]}, "run_times": {"relaxation_and_ground_state": ["The learned potential PET-MAD, first guess at the structure, which DFT may not use (18 atoms): 11 s on 4 vCPUs (Intel Xeon).", "r²SCAN single point, 7 runs: from 21 s (18 atoms, 75 k-points, light settings) to 66 s (36 atoms, 32 k-points, spin-polarised, light settings) on 4 vCPUs (Intel Xeon), summing to 5.7 min.", "r²SCAN single point, 8 runs (spin-polarised): from 8 s (36 atoms, 32 k-points, light settings) to 50 s (36 atoms, 100 k-points) on 16 vCPUs, summing to 3.6 min.", "r²SCAN relaxation (18 atoms, 72 k-points, spin-polarised, 6 steps): 47 s on 16 vCPUs (Intel Xeon).", "r²SCAN single point with band energies, 3 runs (18 atoms, 200 k-points, spin-polarised): from 24 s (bands at 5 k-points) to 43 s (bands at 78 k-points) on 16 vCPUs (Intel Xeon), summing to 98 s.", "Together these used 2.0 vCPU-hours."]}}